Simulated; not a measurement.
{"formula": "NaAgZnCl4", "space_group": "Imma", "property": "effective masses", "method": {"name": "r²SCAN without spin–orbit coupling or phonons, as the bare bands' conductivity masses, averaged over each edge's carriers at 300 K", "program": "The DFT code and BoltzTraP2 26.3.1", "known_error": "In our tests against HSE06 with spin–orbit coupling, r²SCAN's mean masses were 8% off for the electrons of 12 semiconductors and 13% off for the holes of nine, which were mostly too light."}, "notes": ["A carrier's mass is the harmonic mean over directions.", "The distance to the next band is the least at one k-point, among the states within 0.1 eV of the edge.", "The remaining notes are on the crystal's structure and ground state.", "r²SCAN puts Cu's and Ag's filled d levels too high, so such a compound's gap is typically 1 to 2 eV too narrow, and can close."], "structure": {"cell": {"a": 7.669, "b": 7.771, "c": 10.859}, "sites": [["Na", "4a", 0, 0, 0], ["Ag", "4c", 0.25, 0.25, 0.25], ["Zn", "4e", 0, 0.25, 0.6233], ["Cl", "8h", 0, 0.0085, 0.744], ["Cl", "8i", 0.2435, 0.25, 0.5017]], "relaxed_in": "r²SCAN", "starting_structure": "a calculated one from the Alexandria database"}, "values": {"electron_mass_mₑ": 0.36, "electron_masses_by_direction_mₑ": {"along b": 0.32, "along c": 0.37, "along a": 0.41}, "electron_density_of_states_mass_mₑ": 0.36, "effective_density_of_conduction_states_at_300_K_per_cm3": 5.4e+18, "conduction_bottom_at": "Γ", "distance_to_the_next_conduction_band_eV": 0.99, "hole_mass_mₑ": 2.5, "hole_masses_by_direction_mₑ": {"along c": 1.5, "along b": 3.1, "along a": 4.5}, "hole_density_of_states_mass_mₑ": 3.7, "effective_density_of_valence_states_at_300_K_per_cm3": 1.8e+20, "valence_top_at": "Γ", "distance_to_the_next_valence_band_eV": 0.0}, "ground_state": {"method": "r²SCAN", "program": "dft", "energy_above_hull_meV_per_atom": 14, "magnetic_order": "none"}, "run_times": {"this_property": ["r²SCAN single point with band energies (14 atoms, 3×3×3 k-mesh, bands at 38 k-points): 24 s on 4 vCPUs (Intel Xeon).", "r²SCAN single point with band energies, 5 runs (14 atoms, 3×3×3 k-mesh): from 11 s (bands at 47 k-points) to 33 s (bands at 320 k-points) on 16 vCPUs, summing to 93 s.", "BoltzTraP2, band interpolation and Boltzmann transport (14 atoms, 5 bands, 547 irreducible k-points): 14 s on 4 vCPUs (AMD EPYC).", "Together these used 27 vCPU-minutes."]}}